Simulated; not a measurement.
{"formula": "Pd6Sn2Si", "space_group": "P-62m", "property": "relaxed structure and formation energy", "method": {"name": "r²SCAN", "program": "dft", "known_error": "On alloys and other crystals with few anions or none in our tests, it missed measured formation enthalpies by 0.05 eV per atom and volumes by 1.5% on average. Its competing phases and elements may have used any of our builds. Put on one zero, their energies agreed within 0.13 meV per atom in nine of ten, but about one magnetic run in fifty ended in another state."}, "notes": ["A learned potential took the relaxation's first steps, and DFT finished it. No distortion of lower symmetry was looked for, except any that an order of spins or orbitals brings, so the crystal may be unstable against one.", "The values with spin–orbit coupling rest on a further run, with no atom moved. All the others leave it out.", "The hull is built from a list of measured and predicted phases of these elements, in the same method. Most of those were relaxed by a learned potential and then loosely by DFT, which in a few left the potential's cell as it was.", "In our tests the cohesive energies of 22 transition metals missed by 0.4 eV per atom on average, and a compound carries its elements' errors in proportion.", "The states at the Fermi level are averaged over about 0.1 eV.", "A label such as Pd1 counts that element's sites, in the structure's order.", "The formation energy is relative to fcc Pd (ferromagnetic in r²SCAN, unlike the real metal; the moments lower that metal by about 10 meV per Pd atom), grey Sn and diamond Si.", "Our list of phases has no other structure of this formula, so none was compared.", "r²SCAN puts grey tin, the reference for Sn, about 0.1 eV per atom too far below white tin, the metal (against the real difference in Mehl et al., arXiv:2010.07168). So a metal's formation energy can be about 0.1 eV too high for each Sn atom, as our fit to measured intermetallics also finds, with a wide scatter. That changes its energy above the hull only where elemental Sn is a competing phase."], "values": {"formation_energy_eV_per_atom": -0.617, "energy_above_hull_meV_per_atom": 0, "cohesive_energy_eV_per_atom": 4.59, "band_gap_eV": 0.0, "states_at_fermi_level_per_eV_per_atom": 0.2, "unenhanced_sommerfeld_coefficient_mJ_per_K2_per_mol_of_atoms": 0.47, "density_g_per_cm3": 10.37, "volume_Å3_per_atom": 16.09, "magnetic_order": "none", "formation_energy_with_spin_orbit_eV_per_atom": -0.611, "band_gap_with_spin_orbit_eV": 0.0, "states_at_fermi_level_with_spin_orbit_per_eV_per_atom": 0.2, "dimensions_of_bonding": 3, "is_polar": false, "nearest_neighbours_Å": {"Pd–Si": 2.43, "Pd–Sn": 2.67}, "neighbours": {"Pd1": "2 Si at 2.43 Å (91° apart), 2 Sn at 2.67 Å and 8 Pd (4 at 2.89, 2 at 2.95 and 2 at 3.13 Å)", "Pd2": "1 Si at 2.64 Å, 4 Sn at 2.78 Å and 6 Pd (4 at 2.89 and 2 at 3.13 Å)", "Sn": "9 Pd (3 at 2.67 and 6 at 2.78 Å)", "Si": "9 Pd (6 at 2.43 and 3 at 2.64 Å) [tricapped trigonal prism]"}, "shortest_distances_of_other_pairs_Å": {"Sn–Sn": 3.46, "Si–Si": 3.46}, "lowest_mixture_of_other_formulas": [{"formula": "Pd4SnSi", "space_group": "Pnma", "share_of_atoms": 0.667, "formation_energy_eV_per_atom": -0.624, "structure_is_from": "Alexandria"}, {"formula": "Pd2Sn", "space_group": "Pnma", "share_of_atoms": 0.333, "formation_energy_eV_per_atom": -0.528, "structure_is_from": "the Materials Project"}], "energy_above_that_mixture_meV_per_atom": -25}, "structure": {"cell": {"a": 6.948, "c": 3.463}, "sites": [["Pd", "3f", 0.2453, 0, 0], ["Pd", "3g", 0.62, 0, 0.5], ["Sn", "2c", "1/3", "2/3", 0], ["Si", "1b", 0, 0, 0.5]], "relaxed_in": "r²SCAN", "before_relaxation": {"source": "a calculated one from the Open Quantum Materials Database", "space_group": "P-62m", "cell": {"a": 7.031, "c": 3.44}, "sites": [["Pd", "3f", 0.2471, 0, 0], ["Pd", "3g", 0.6197, 0, 0.5], ["Sn", "2c", "1/3", "2/3", 0], ["Si", "1b", 0, 0, 0.5]]}}, "notes_on_the_results": {"notes": ["The relaxed crystal is itself among the listed phases, one from OQMD.", "No lower state came from starting with parallel spins.", "Its electrons could fill whole bands, but these overlap the next by at least 1.93 eV."]}, "run_times": {"relaxation_and_ground_state": ["The learned potential PET-MAD, first guess at the structure, which DFT may not use (9 atoms): 15 s on 4 vCPUs (AMD EPYC).", "r²SCAN single point, 5 runs (9 atoms): from 12 s (250 k-points, light settings) to 34 s (686 k-points) on 4 vCPUs (Intel Xeon), summing to 2.3 min.", "r²SCAN relaxation (9 atoms, 297 k-points, 5 steps): 40 s on 4 vCPUs (Intel Xeon).", "r²SCAN single point with band energies (9 atoms, 396 k-points, bands at 158 k-points): 17 s on 16 vCPUs (Intel Xeon).", "r²SCAN single point with density of states (9 atoms, 225 k-points, 1,800-point k-mesh for the density of states): 41 s on 4 vCPUs (Intel Xeon).", "r²SCAN+SOC single point with density of states (9 atoms, 225 k-points, 1,800-point k-mesh for the density of states): 57 s on 16 vCPUs (Intel Xeon).", "Together these used 35 vCPU-minutes."]}}